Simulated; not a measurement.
{"subject": "Diffusion of one Al adatom at an A step (with a square microfacet), with Mn in every second site of its edge, of Al(111)", "series": ["Al adatoms at an A step (with a square microfacet) of Al(111), with a solute in its edge, in which the solute changes"], "substrate": "The cell has Al₇₈Mn₂ and one adatom, in 11.35 × 11.70 Å at 90°, and is 24.9 Å high. It was cut from the fcc crystal (a = 4.014 Å in PBEsol), with close-packed rows along x, and its lowest 40 atoms are held. The slab is the vicinal (3 2 2) face, whose straight steps have no kinks and lie only four or five rows apart. The added element's arrangement is a chosen model, and wasn't compared with others, such as mixed, clustered or misfitted ones. In PBEsol the slab's moments of over 0.3 μB are all parallel. The clean slab was relaxed in each semilocal method, also from one random shake, which found nothing lower by over 0.02 eV. No other reconstruction was tried, whatever the real face does.", "method": {"PBEsol": "Plane-wave PAW in the DFT code, with a cutoff of 420 eV (the middle of a smooth one), 3 × 3 k-points centred on Γ, Gaussian smearing of 0.15 eV extrapolated to zero, and a dipole correction. Spin is collinear, with a free moment. Each site and saddle is converged to 0.03 eV/Å on DFT's own forces, and each saddle's DFT curvature along its path is negative or nearly zero, unless a doubt says otherwise. Forces had an SCF tolerance of 1e-6 eV an atom, which is looser than the default. Each energy had the default, and the program's search for lower electronic states. In a magnetic slab that search keeps the order of the slab's moments.", "r²SCAN+rVV10": "Converged in the same way at its own lattice constant (-0.6%), with a cutoff of 510 eV. PBEsol's points didn't give its barriers, so it had a search of its own, from those paths.", "RPBE": "Converged in the same way at its own lattice constant (+1.3%), with a cutoff of 420 eV. It had a search of its own, from PBEsol's paths. Its search took in a site that another search had found, and that proved lower in this method.", "search": "The learned potential PET-OMat-S v1.0.0, corrected to this case's 29 PBEsol points, proposed the structures. From 24 unlike places it found 7 sites and traced 6 paths between sites, and 1 exchange with one surface atom, of which DFT followed the lowest if it came within about 0.6 eV of the hops. Every energy here is DFT's, but which sites a saddle joins, and the stability of each point in other directions, rest on that corrected potential.", "left_out": "The energies have no zero-point or thermal part, and no spin–orbit coupling. The cell is neutral, and the surface has no defects but those named."}, "known_errors": ["Against 5 measured barriers along steps, r²SCAN+rVV10's median error is 35% (0.27 eV), and against 10 measured Ehrlich–Schwoebel barriers it is 0.15 eV (120% of their mean size), with 0.68 eV the worst. PBEsol's are 39% and 136%, and RPBE's 30% and 98%. Always guessing the median measured value would err by 18% and 0.05 eV (44%), so both miss our marks. It was noticed afterwards that one measured descent probably counts from a trap at the step's brink. Counted so, r²SCAN+rVV10's median error falls to 0.10 eV (85%), which still misses. Real steps have kinks, at which descent can be easier. On flat faces, mostly of metals, r²SCAN+rVV10's barriers have a median error of 26% against 87 measurements, which misses our mark of 20%.", "Against 26 measured adsorption energies of metal atoms, nearly all on metals, r²SCAN+rVV10's median error is 26% (0.53 eV; always guessing the measured median gives 15%), and it binds too strongly in 21. That misses our mark of 10%.", "A harder search from other starts, begun on another potential, was made for 7 random cases of this sort (1 slower one had not ended, and may do worse). It changed none of 27 barriers by over 0.03 eV, and 1 more had a value in only one of the searches. Rearranged structures are only met by chance, and it met one over 0.1 eV below the usual search's lowest in none of those cases.", "In 4 random cases at steps, one more layer with a finer k-mesh and more vacuum changed barriers by a mean of 0.02 eV (4% of their mean size) and at most 0.05 eV, and adsorption energies by a mean of 0.01 eV (1% or less of their mean size) and at most 0.01 eV. It changed one case's Ehrlich–Schwoebel barriers by more, from +0.09 to -0.06 eV by a hop, and from -0.07 to -0.16 by exchange. Wider terraces weren't tried. "], "meanings": "An adsorption energy is from the clean slab and the free atom, and is negative where the atom binds. The terrace's hop runs along the step, between the first and second rows behind the edge's own. A barrier for descending counts from the lowest site at the brink, or from the terrace's if the brink has none. An Ehrlich–Schwoebel barrier is the descent's saddle less that of the terrace's hop. In an exchange the adatom takes the place of an atom of the edge, and pushes it out to the step's foot. Exchange on the terrace and along the foot isn't covered, though on some (100) faces it is the terrace's easier move.", "doubts": ["Some of these results are doubtful; see the notes after them."], "energies_eV": {"barrier for hopping along the step's foot": {"PBEsol": 0.741, "r²SCAN+rVV10": 0.517, "RPBE": 0.447}, "barrier for descending by a hop": {"PBEsol": 0.001, "RPBE": 0.007}, "barrier for descending by exchange": {"PBEsol": 0.001, "r²SCAN+rVV10": 0.034, "RPBE": 0.007}, "adsorption energy at the step's foot": {"PBEsol": -4.051, "r²SCAN+rVV10": -3.691, "RPBE": -3.128}}, "not_found": ["PBEsol has no barrier for hopping on the terrace, as its search found no stable site or no path for that.", "r²SCAN+rVV10 has no barrier for hopping on the terrace, as its search found no stable site or no path for that.", "RPBE has no barrier for hopping on the terrace, as its search found no stable site or no path for that.", "r²SCAN+rVV10 has no barrier for descending by a hop, as it didn't converge on a saddle at the top of the path."], "agreement_between_methods": ["The barrier for hopping along the step's foot spans 0.294 eV among these 3 methods, or 52% of their mean size.", "The adsorption energy at the step's foot spans 0.923 eV among these 3 methods, or 25% of their mean size.", "Of descent by a hop and descent by exchange, the two lie within 0.02 eV in PBEsol and RPBE.", "They agree on the sign of each energy that more than one of them gives."], "rates_per_second": {"about": "At 25, 100, 250 and 400 °C, for crossing one copy of that saddle from the site that its barrier counts from, by transition-state theory with no tunnelling or recrossing. Every method takes PBEsol's prefactors, which treat the adatom alone, on a held slab, as a quantum harmonic oscillator. The prefactors haven't been checked against measurements, and an error of 0.1 eV in a barrier changes a rate 49-fold at 25 °C and 5.6-fold at 400 °C.", "hopping along the step's foot": {"prefactor": "6.2e12, 6.0e12, 5.9e12, 5.9e12 (from vibrations of 4.4, 5.0 and 9.7 THz at the site, and 5.8 and 6.5 THz across the saddle)", "PBEsol": "1.8e0, 5.9e2, 4.3e5, 1.7e7", "r²SCAN+rVV10": "1.1e4, 6.3e5, 6.2e7, 7.9e8", "RPBE": "1.7e5, 5.5e6, 2.9e8, 2.6e9", "fastest_over_slowest": "9.3e4, 9.3e3, 6.8e2, 1.6e2"}, "descending by a hop": {"prefactor": "2.7e12, 2.6e12, 2.6e12, 2.6e12 (from vibrations of 2.8, 4.5 and 6.4 THz at the site, and 4.8 and 6.3 THz across the saddle)", "note": "The barrier is under 3 kT from 25 °C in PBEsol and RPBE. The motion is then no longer by separate hops, and the rate is only a scale.", "PBEsol": "2.6e12, 2.6e12, 2.6e12, 2.6e12", "RPBE": "2.0e12, 2.1e12, 2.3e12, 2.3e12", "fastest_over_slowest": "1.3, 1.2, 1.1, 1.1"}, "descending by exchange": {"prefactor": "2.7e12, 2.6e12, 2.6e12, 2.6e12 (from vibrations of 2.8, 4.5 and 6.4 THz at the site, and 4.8 and 6.3 THz across the saddle)", "note": "The barrier is under 3 kT from 25 °C in PBEsol, r²SCAN+rVV10 and RPBE. The motion is then no longer by separate hops, and the rate is only a scale.", "PBEsol": "2.6e12, 2.6e12, 2.6e12, 2.6e12", "r²SCAN+rVV10": "7.1e11, 9.2e11, 1.2e12, 1.5e12", "RPBE": "2.0e12, 2.1e12, 2.3e12, 2.3e12", "fastest_over_slowest": "3.6, 2.8, 2.1, 1.8"}}, "sites_and_saddles_in_PBEsol": {"site at the brink": {"nearest_neighbours_A": "1 Al at 2.60, 2 Al at 2.72", "distance_beyond_the_edge's_row_A": -1.15, "height_over_the_edge's_row_A": 2.04, "most_displaced_atom_of_the_slab": "Al, by 0.30 Å", "adatom's_Bader_charge_e": 0.14, "adatom's_Hirshfeld_moment_muB_along_the_top_layer's": -0.01, "change_in_the_work_function_eV": 0.05, "atoms_around_the_adatom_A": "Al 0.00 0.00 0.00; Al -0.01 -1.82 -1.85; Al 1.42 0.86 -2.16; Al -1.43 0.85 -2.15; Mn 2.83 -1.29 -2.06; Mn -2.84 -1.29 -2.07; Al -0.01 3.23 -2.66"}, "saddle of the descent by a hop": {"nearest_neighbours_A": "1 Al at 2.59, 1 Al at 2.66, 1 Al at 2.79", "distance_beyond_the_edge's_row_A": -1.13, "height_over_the_edge's_row_A": 2.01, "most_displaced_atom_of_the_slab": "Al, by 0.33 Å", "adatom's_Bader_charge_e": 0.14, "adatom's_Hirshfeld_moment_muB_along_the_top_layer's": -0.01, "change_in_the_work_function_eV": 0.06, "adatom's_rough_share_of_the_motion_along_the_path": 0.7, "atoms_around_the_adatom_A": "Al 0.00 0.00 0.00; Al 0.33 -1.81 -1.83; Al -1.20 0.91 -2.19; Al 1.64 0.86 -2.08; Mn -2.56 -1.26 -2.02; Mn 3.10 -1.26 -2.06"}, "site at the step's foot": {"nearest_neighbours_A": "1 Mn at 2.41, 1 Al at 2.55", "distance_beyond_the_edge's_row_A": 0.81, "height_over_the_edge's_row_A": 0.2, "most_displaced_atom_of_the_slab": "Al, by 1.36 Å, with its neighbours 1 Mn at 2.34, 1 Al at 2.55 Å", "adatom's_Bader_charge_e": 0.29, "adatom's_Hirshfeld_moment_muB_along_the_top_layer's": -0.02, "change_in_the_work_function_eV": -0.05, "atoms_around_the_adatom_A": "Al 0.00 0.00 0.00; Mn -2.20 0.67 -0.72; Al 2.52 0.38 0.01; Al -1.41 -1.48 -1.88; Al -0.29 0.93 -2.66; Al -0.32 2.76 -0.68; Al 1.36 -1.44 -2.07; Al 2.54 0.96 -2.71; Al 2.50 3.10 -0.66; Al -0.05 -3.85 -1.63"}, "saddle along the step's foot": {"nearest_neighbours_A": "1 Al at 2.60, 1 Al at 2.72, 1 Al at 2.77, 1 Al at 2.78", "distance_beyond_the_edge's_row_A": 2.86, "height_over_the_edge's_row_A": -0.17, "most_displaced_atom_of_the_slab": "Al, by 0.40 Å", "adatom's_Hirshfeld_moment_muB_along_the_top_layer's": 0.0, "change_in_the_work_function_eV": 0.02, "adatom's_rough_share_of_the_motion_along_the_path": 0.8, "atoms_around_the_adatom_A": "Al 0.00 0.00 0.00; Al 0.00 0.69 -2.51; Al 0.00 2.69 -0.42; Al 1.42 -1.73 -1.64; Al -1.42 -1.73 -1.64; Al 2.82 0.73 -1.86; Al -2.82 0.73 -1.86"}}, "clean_surface": {"work_function_eV": {"PBEsol": 4.14, "r²SCAN+rVV10": 4.15, "RPBE": 3.98}, "largest_Hirshfeld_moment_of_an_atom_muB": {"PBEsol": 3.0, "r²SCAN+rVV10": 3.92, "RPBE": 3.45}}, "free_atom": {"moment_muB": {"PBEsol": 1.0, "r²SCAN+rVV10": 1.0, "RPBE": 1.0}}, "notes_on_the_results": {"doubts": ["The search in r²SCAN+rVV10 ended with a site or path that DFT hadn't converged and that might change a barrier.", "At the site at the step's foot one of the slab's atoms has moved by 1.4 Å, so the adatom is partly embedded or the surface has buckled under it."]}, "run_times": ["r²SCAN+rVV10 relaxation of a bulk metal in the DFT code (1 atoms): 7 s on 8 vCPUs (AMD EPYC).", "r²SCAN+rVV10 relaxation of a clean slab (80 atoms): 295 s on 16 vCPUs (AMD EPYC).", "PBEsol relaxation of a bulk metal in the DFT code (1 atoms): 5 s on 8 vCPUs (AMD EPYC).", "PBEsol relaxation of a clean slab, 2 runs (80 atoms): 34 to 226 s each on 16 vCPUs (AMD EPYC).", "search for sites and paths on the learned potential PET-OMat-S v1.0.0 (81 atoms): 483 s on 8 vCPUs (AMD EPYC).", "PBEsol single points that steer the search in the DFT code, 9 runs (81 atoms): 45 to 396 s each on 16 vCPUs (AMD EPYC, Intel Xeon, Intel Xeon 6975P-C, Intel Xeon Platinum 8488C).", "search for sites and paths on the learned potential PET-OMat-S v1.0.0, corrected to the DFT points so far, 14 runs (81 atoms): 142 to 913 s each on 8 vCPUs (AMD EPYC, Intel Xeon).", "PBEsol points that settle a minimum, and its search for lower states, in the DFT code, 3 runs (81 atoms): 201 to 342 s each on 16 vCPUs (AMD EPYC 9755, Intel Xeon 6975P-C).", "PBEsol points that settle a saddle, and its search for lower states, in the DFT code, 3 runs (81 atoms): 177 to 387 s each on 16 vCPUs (AMD EPYC, Intel Xeon).", "PBEsol single point of a clean slab, with the search for lower states, in the DFT code (80 atoms): 345 s on 16 vCPUs (Intel Xeon).", "PBEsol states of a free atom in the DFT code (1 atoms): 65 s on 8 vCPUs (AMD EPYC).", "PBEsol single points for the adatom's vibrations in the DFT code, 4 runs (81 atoms): 96 to 259 s each on 16 vCPUs (AMD EPYC, Intel Xeon).", "r²SCAN+rVV10 single point of a clean slab, with the search for lower states, in the DFT code (80 atoms): 1,081 s on 16 vCPUs (Intel Xeon).", "r²SCAN+rVV10 states of a free atom in the DFT code (1 atoms): 249 s on 8 vCPUs (AMD EPYC).", "r²SCAN+rVV10 points that settle a minimum, and its search for lower states, in the DFT code, 4 runs (81 atoms): 1,080 to 2,431 s each on 16 vCPUs (Intel Xeon).", "r²SCAN+rVV10 points that settle a saddle, and its search for lower states, in the DFT code, 6 runs (81 atoms): 357 to 1,764 s each on 16 vCPUs (AMD EPYC, AMD EPYC 9755, Intel Xeon).", "r²SCAN+rVV10 single points that steer the search in the DFT code, 9 runs (81 atoms): 80 to 395 s each on 16 vCPUs (AMD EPYC, AMD EPYC 9755, Intel Xeon).", "RPBE relaxation of a bulk metal in the DFT code (1 atoms): 6 s on 8 vCPUs (AMD EPYC).", "RPBE relaxation of a clean slab, 2 runs (80 atoms): 57 to 470 s each on 16 vCPUs (AMD EPYC, Intel Xeon).", "RPBE single point of a clean slab, with the search for lower states, in the DFT code (80 atoms): 1,472 s on 16 vCPUs (Intel Xeon).", "RPBE states of a free atom in the DFT code (1 atoms): 41 s on 8 vCPUs (AMD EPYC).", "RPBE points that settle a minimum, and its search for lower states, in the DFT code, 2 runs (81 atoms): 229 to 697 s each on 16 vCPUs (AMD EPYC, Intel Xeon).", "RPBE points that settle a saddle, and its search for lower states, in the DFT code, 3 runs (81 atoms): 163 to 268 s each on 16 vCPUs (AMD EPYC, Intel Xeon).", "PBEsol points that settle a minimum, and its search for lower states, in the DFT code (81 atoms): 32 s on one H100.", "RPBE points that settle a minimum, and its search for lower states, in the DFT code (81 atoms): 36 s on one H100.", "RPBE single points that steer the search in the DFT code, 5 runs (81 atoms): 10 to 16 s each on one H100.", "RPBE points that settle a saddle, and its search for lower states, in the DFT code, 3 runs (81 atoms): 37 to 51 s each on one H100."]}